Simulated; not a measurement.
{"formula": "SrCa2Ni", "space_group": "Cmcm", "property": "orbital make-up of the electronic states", "method": {"name": "r²SCAN+rVV10, with Löwdin's projections of the states", "program": "our DFT code", "known_error": "In our tests on 61 crystals, our DFT code and VASP agreed within 0.05 eV on a centre and 1 point on a share nine times in ten, but another choice of orbitals often changes a share by 10 to 60% of itself, and typically moves a centre by 0.1 eV, or by 0.3 for an early metal's d and 0.7 for a metal's p."}, "notes": ["Our DFT code projects the states on free atoms' orbitals, made orthogonal by Löwdin's method, and our own script averages over energy, so counts and shares are approximate.", "A shell's centre is the mean energy of the middle 80% of its filled states, over all its element's atoms, and its marks are the means around their 10% and 90% points. Its count includes its share of the bonds, so a formally empty shell has one too.", "Energies are from the Fermi level, and states are counted down to −12 eV. A shell may have gaps between its marks, so its centre is a mean and needn't be a level. Weight in a distant band can pull a mark far out, and the centre too.", "Densities of states are of both spins, and are converged to about 5%, except beside narrow peaks and in dips. Those at the Fermi level are averaged over about 0.1 eV, so beside a steep edge they take in its tail.", "The rest of the states lies in shells that aren't named, such as most elements' outer s, or in no orbital, as between the atoms. Most metals' empty p shells aren't projected on, so their neighbours' counts and shares take in part of that weight.", "The empty d shells of Sr and Ca are projected on for the shares, and not for the counts.", "The d shells of Sr and Ca are wide enough to take in part of the neighbours' states, so their weight at the Fermi level can be too high."], "values": {"filled_shells": {"Ni 3d": {"electrons_per_atom": 9.2, "centre_eV": -1.33, "lower_mark_eV": -1.6, "upper_mark_eV": -1.0}}, "states_at_the_fermi_level_per_eV_per_atom": 0.54, "mean_states_per_eV_per_atom_in_ranges_from_the_fermi_level": {"−1.5 to 0 eV": 1.76, "−0.3 to 0 eV": 0.54, "0 to 0.3 eV": 0.63, "0 to 1.5 eV": 1.11}, "shares_at_the_fermi_level_percent": {"Ca 3d": 31, "Sr 4d": 27, "Ni 3d": 11, "the rest": 31}, "states_at_the_fermi_level_per_eV_per_atom_of_its_element": {"Sr 4d": 0.58, "Ca 3d": 0.34, "Ni 3d": 0.23}}, "structure": {"cell": {"a": 4.066, "b": 13.18, "c": 9.671}, "sites": [["Sr", "4c", 0, 0.0799, 0.25], ["Ca", "8f", 0, 0.3468, 0.0709], ["Ni", "4c", 0, 0.7505, 0.25]], "relaxed_in": "r²SCAN+rVV10", "starting_structure": "a calculated one from the Alexandria database"}, "ground_state": {"method": "r²SCAN+rVV10", "program": "our DFT code", "energy_above_hull_meV_per_atom": 88, "magnetic_order": "none"}, "notes_on_the_results": {"notes": ["Within 1.5 eV of the Fermi level the density of states, per eV and atom and averaged over about 0.1 eV, is highest (6.32) at −1.30 eV. It stays above half of that from −1.53 to −1.18 eV, which reaches beyond those 1.5 eV. Within 1.5 eV of the Fermi level it is lowest (0.47) at −0.75 eV.", "The remaining notes are on the crystal's structure and ground state.", "Another structure of this formula, one from Alexandria in space group C2/m, lies 34 meV per atom below the crystal."]}, "run_times": {"this_property": ["Our DFT code, r²SCAN+rVV10 single point with density of states, 2 runs (8 atoms, 324 k-points, 2,023-point k-mesh for the density of states): 45 to 69 s each on 16 vCPUs.", "Of these, the runs added for the analysis of the shells (methods run: r²SCAN+rVV10) used 12 vCPU-minutes.", "Of these, the runs added for the analysis of the Fermi level (methods run: r²SCAN+rVV10) used 18 vCPU-minutes.", "A calculation may also rest on runs that weren't added for it."]}}